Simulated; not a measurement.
{"formula": "Na2TlNbS4", "space_group": "Fmm2", "property": "band gap", "method": {"name": "HSE06, without phonons or spin–orbit coupling, but for the values that name the coupling", "program": "dft", "known_error": "In our tests on 150 semiconductors to which it gave 1 to 4 eV, HSE06 missed the measured gap by 0.3 eV on average, and was up to about 1 eV too narrow in ionic ones."}, "notes": ["The change that spin–orbit coupling makes to the gap is from HSE06 made self-consistent with it.", "Coordinates of k are in the reciprocal axes of the conventional cell."], "caution": "The crystal's structure or ground state is in some doubt; see the notes after the results.", "structure": {"cell": {"a": 9.289, "b": 10.625, "c": 7.899}, "sites": [["Na", "8b", 0.25, 0.25, 0], ["Tl", "4a", 0, 0, 0.3716], ["Nb", "4a", 0, 0, 0.8826], ["S", "8c", 0, 0.1889, 0.7388], ["S", "8d", 0.1909, 0, 1.0625]], "relaxed_in": "r²SCAN+rVV10", "starting_structure": "a calculated one from the Alexandria database"}, "values": {"band_gap_eV": 2.68, "gap_type": "indirect", "valence_top_at": "zone-boundary point k = (0.5, 0.5, 0.5)", "conduction_bottom_at": "zone-boundary point k = (0, 0, 1)", "least_direct_gap_eV": 2.76, "least_direct_gap_at": "zone-boundary point k = (0.5, 0.5, 0.5)", "band_gap_with_spin_orbit_eV": 2.67, "least_direct_gap_with_spin_orbit_eV": 2.71}, "ground_state": {"method": "r²SCAN+rVV10", "program": "dft", "energy_above_hull_meV_per_atom": 18, "band_gap_eV": 2.14, "band_gap_with_spin_orbit_eV": 2.14, "magnetic_order": "none"}, "notes_on_the_results": {"notes": ["The remaining notes are on the crystal's structure and ground state.", "The crystal's relaxation moved far from the starting structure."]}, "run_times": {"this_property": ["HSE06 single point with band energies, 2 runs (8 atoms, bands at 2 k-points): 6 s (3×3×3 k-mesh) and 11 s (4×4×4 k-mesh) on 16 vCPUs (AMD EPYC).", "HSE06+SOC single point with band energies (8 atoms, 3×3×3 k-mesh, bands at 2 k-points): 87 s on 16 vCPUs (Intel Xeon).", "Together these used 28 vCPU-minutes."]}}